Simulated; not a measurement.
{"formula": "Sr3HgIn", "space_group": "Cmcm", "property": "optical response and colour of a metal", "method": {"name": "r²SCAN", "program": "dft", "known_error": "In our tests on 21 metals, its reflectance near 633 nm missed the measured one by 4 percentage points in the median, but by 19 to 28 in copper, TiN and AuAl₂, and in an earlier test by 38 in VN."}, "notes": ["The spectrum is that of independent particles, without local fields or spin–orbit coupling. The free electrons' damping isn't calculated, but taken as 0.1 eV. The transitions between bands are smeared by 0.1 eV, and their lifetimes, which would smooth peaks and dips, are left out.", "A reflectance is a flat surface's at normal incidence, and the colour is that of its mirror reflection in daylight. They and ε are means over polarisations. The film is free-standing and has that mean ε, and the sunlight is AM1.5G. The sphere is far smaller than the wavelength, and a value for a range is a mean over photon energy.", "The lowest plasmon is taken as the first energy at which ε₁ rises through zero with an ε₂ under 2, or under 5 if that zero is sharp. The strongest peak of energy loss can lie far higher. Over 8 eV ε₁ often grazes zero, so the plasmon can be many eV wide, and another zero could have counted. Its energy hasn't been tested against measurement."], "structure": {"cell": {"a": 5.766, "b": 22.342, "c": 5.769}, "sites": [["Sr", "4c", 0, 0.0758, 0.25], ["Sr", "4c", 0, 0.2493, 0.25], ["Sr", "4c", 0, 0.4226, 0.25], ["Hg", "4c", 0, 0.6586, 0.25], ["In", "4c", 0, 0.8406, 0.25]], "relaxed_in": "r²SCAN", "starting_structure": "a calculated one from the Alexandria database"}, "values": {"unscreened_plasma_energy_of_free_electrons_eV": 2.77, "least_unscreened_plasma_energy_over_polarisations_eV": 2.7, "polarisation_of_plasmon_and_onset": "none, as they are those of the mean ε", "lowest_plasmon_eV": 9.12, "interband_onset_eV": null, "reflectance_percent": {"450 nm": 56, "550 nm": 58, "633 nm": 66, "650 nm": 66}, "permittivity_at_633_nm": {"ε1": -8.3, "ε2": 8.4}, "interband_ε2": {"0.5 eV": 84, "0.75 eV": 53, "1 eV": 30, "1.25 eV": 19, "1.5 eV": 15, "2 eV": 7.9, "3 eV": 4.0, "5 eV": 3.9}, "plasmonic_quality_−ε1/ε2_at_633_nm": 0.98, "colour_CIELAB": {"L*": 81, "a*": 5, "b*": 4, "C*": 6}, "sunlight_absorbed_by_an_opaque_piece_percent": 35, "daylight_through_a_10_nm_film_percent": 47, "width_of_hyperbolic_range_eV": 0.0, "absorption_of_a_small_sphere_in_water_um2_per_um3": {"400 to 700 nm": 42, "700 to 1350 nm": 6.3}, "mean_interband_ε2_from_800_to_2500_nm": 37}, "ground_state": {"method": "r²SCAN", "program": "dft", "energy_above_hull_meV_per_atom": 14, "magnetic_order": "none"}, "notes_on_the_results": {"notes": ["The free electrons' plasma energy is 2.77 eV (2.7 along a, 2.9 along b and 2.7 along c). The mean ε₁ first rises through zero at 4.45 eV, but with an ε₂ of 3.1 that is too damped to count as a plasmon. With such a loss a zero counts only if its width is under a fifth of its energy, and this one's width is 2.07 eV. The lowest zero that is sharp, or has little loss, is the plasmon at 9.12 eV. By axis, the lowest plasmons are: none under 8 eV (a zero at 0.39 eV is too damped) along a, 7.71 eV (a zero at 4.36 eV is too damped) along b and none under 8 eV (a zero at 4.44 eV is too damped) along c.", "Up to 8 eV, the mean ε₂ of the transitions between bands has a local peak of 3.9 at 5.0 eV. It is already over 1 at 0.3 eV, the lowest energy that is looked at, so no onset is given. A clear window, in which it stays under 1 just above the plasmon, is looked for only where the plasmon lies under 5 eV.", "Between 0.5 and 5 eV, a small sphere of it in water absorbs with its most prominent peak at 3.19 eV, where its cross-section for each volume is 101 μm² per μm³ and ε is −2.9 + 2.8i for the polarisation that absorbs most. The sphere's plasmon needs ε₁ near −3.5 and a small ε₂.", "From 4.37 eV to 5.18 eV, ε₁ is negative for one polarisation and positive for another, and that is the widest of several such stretches. But to count as hyperbolic it has to be larger in size than ε₂ in both, and no such range is 0.05 eV wide. Within that stretch it comes nearest at 4.95 eV, where ε is −0.50 + 3.8i along a, 0.62 + 4.1i along b and −0.60 + 3.8i along c."]}, "run_times": {"this_property": ["r²SCAN single point with independent-particle optics (10 atoms, 160 k-points, 80-point k-mesh for the optics, 192 bands, k·p interpolation between the k-points): 4.6 min on 4 vCPUs (Intel Xeon)."]}}